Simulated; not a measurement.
{"formula": "Sr4CaTe5", "space_group": "I4/mmm", "property": "Seebeck coefficient against doping and temperature", "of": {"carriers": "holes"}, "method": {"name": "Boltzmann equation at a constant relaxation time, on HSE06's bands with spin–orbit coupling, as our own script fitted them to its levels and r²SCAN's", "program": "The DFT code and BoltzTraP2 26.3.1", "known_error": "In our only tests with gaps over 1 eV in r²SCAN, on three oxides and TiCoSb, whose gaps reach 2.2 eV, it fell short of all 14 measured coefficients, typically by a third. Our checks add no k-points between the lines that a note describes, so a value can occasionally be off by several times what they show, above all where many bands cross near an edge, as in a supercell."}, "notes": ["Each mass is that of one parabolic band with as many holes and the same conductivity or Seebeck coefficient.", "The values without an axis are for grains of all orientations side by side.", "While one sign of carrier conducts, the coefficient depends on how the relaxation time changes with energy, and not on its length. The second set of values has scattering in proportion to the density of states, which in doped crystals missed measurements by more, nearly always falling short, and sometimes had the wrong sign.", "The highest power factor is sought among the dopings of 10¹⁷ to 10²¹ per cm³ that give the coefficient the carriers' own sign, and leave the Fermi level within 0.5 eV of the gap.", "Doping only moves the Fermi level in the static crystal's bands, which is crude at 10²¹ per cm³. Phonon drag and polarons are left out, and whether the crystal can be so doped or so heated isn't calculated.", "The remaining notes are on the crystal's structure and ground state.", "The gap in r²SCAN+rVV10 is typically 20 to 30% too narrow, by our tests.", "With spin–orbit coupling a gap in r²SCAN+rVV10 is usually too narrow, so it needn't be nearer the real one than the gap without."], "structure": {"cell": {"a": 4.676, "c": 33.005}, "sites": [["Sr", "4e", 0, 0, 0.199], ["Sr", "4e", 0, 0, 0.4011], ["Ca", "2a", 0, 0, 0], ["Te", "2b", 0, 0, 0.5], ["Te", "4e", 0, 0, 0.0974], ["Te", "4e", 0, 0, 0.3002]], "relaxed_in": "r²SCAN+rVV10", "starting_structure": "a calculated one from the Alexandria database"}, "values": {"net_doping_per_cm3": [1e+18, 1e+19, 1e+20, 1e+21], "seebeck_coefficient_microvolt_per_K": {"300 K": [455, 262, 96, 26], "600 K": [544, 347, 162, 51], "900 K": [598, 400, 211, 77]}, "seebeck_coefficient_with_scattering_by_density_of_states_microvolt_per_K": {"300 K": [402, 212, 62, 5], "600 K": [491, 295, 115, 11], "900 K": [541, 344, 155, 21]}, "seebeck_coefficient_by_axis_microvolt_per_K": {"a": {"300 K": [456, 262, 98, 26], "600 K": [547, 351, 166, 52], "900 K": [603, 406, 216, 77]}, "c": {"300 K": [455, 260, 89, 25], "600 K": [535, 337, 151, 49], "900 K": [586, 388, 198, 75]}}, "conductivity_over_relaxation_time_1e18_per_ohm_m_s": {"300 K": [0.054, 0.53, 5.0, 31], "600 K": [0.049, 0.48, 4.5, 31], "900 K": [0.044, 0.43, 4.1, 30]}, "conductivity_over_relaxation_time_by_axis_1e18_per_ohm_m_s": {"a": {"300 K": [0.056, 0.55, 5.2, 36], "600 K": [0.051, 0.51, 4.8, 35], "900 K": [0.047, 0.47, 4.5, 34]}, "c": {"300 K": [0.05, 0.5, 4.5, 22], "600 K": [0.044, 0.43, 3.9, 22], "900 K": [0.037, 0.37, 3.4, 21]}}, "undoped_seebeck_coefficient_microvolt_per_K": {"900 K": -354}, "undoped_seebeck_coefficient_with_scattering_by_density_of_states_microvolt_per_K": {"900 K": -249}, "undoped_seebeck_coefficient_by_axis_microvolt_per_K": {"a": {"900 K": -348}, "c": {"900 K": null}}, "undoped_conductivity_over_relaxation_time_1e18_per_ohm_m_s": {"900 K": 1.6e-05}, "undoped_conductivity_over_relaxation_time_by_axis_1e18_per_ohm_m_s": {"a": {"900 K": 1.7e-05}, "c": {"900 K": 1.3e-05}}, "undoped_carriers_of_each_sign_per_cm3": {"900 K": 130000000000000.0}, "fermi_level_below_the_valence_band_top_eV": {"300 K": [-0.07, 0.0, 0.1, 0.4], "600 K": [-0.2, -0.08, 0.07, 0.39], "900 K": [-0.35, -0.17, 0.03, 0.37]}, "conductivity_mass_in_electron_masses": {"300 K": [0.52, 0.53, 0.57, 0.9], "600 K": [0.58, 0.58, 0.62, 0.92], "900 K": [0.65, 0.65, 0.68, 0.95]}, "seebeck_mass_in_electron_masses": {"300 K": [0.74, 0.75, 0.73, 0.86], "600 K": [0.74, 0.74, 0.74, 0.86], "900 K": [0.75, 0.75, 0.76, 0.89]}, "highest_power_factor_over_relaxation_time_1e10_W_per_m_K2_s": {"300 K": 5.0, "600 K": 12, "900 K": 20}, "doping_at_that_power_factor_per_cm3": {"300 K": 5e+19, "600 K": 1e+20, "900 K": 2e+20}, "seebeck_coefficient_at_that_power_factor_microvolt_per_K": {"300 K": 144, "600 K": 151, "900 K": 148}, "gap_of_these_bands_eV": 2.1}, "ground_state": {"method": "r²SCAN+rVV10", "program": "dft", "energy_above_hull_meV_per_atom": 10, "magnetic_order": "none"}, "notes_on_the_results": {"notes": ["The bands are r²SCAN's, corrected by a fit to HSE06's own levels at 36 k-points. Near the edges the fit misses a point that is left out of it by about 1 meV, on average.", "The bands have a gap of 2.10 eV, against a gap of 1.80 eV in r²SCAN with spin–orbit coupling.", "The sums count the calculated bands' states within 1.2 eV of the band edges, with BoltzTraP2's limit on the Fermi function's argument (fd._FD_XMAX) set to 60. For the second set, our script finds the mean squared velocity at each energy in bins of 0.005 meV, on up to eight randomly shifted k-meshes.", "BoltzTraP2 interpolated the bands from 464 k-points that symmetry leaves distinct, and misses further points near the edges by about 1 meV. The crystal's lattice planes lie up to 16.5 Å apart, so each k-point near a band edge was put on a line of 16 across the zone, at right angles to those planes. As a check, the sums were repeated with lines of half as many, and with a Fourier series that is smoother from one line to the next, each time with other random shifts. That changes the given tables of Seebeck coefficients and conductivities by 3% or less, with a coefficient's size taken as at least 86 μV/K and at most 500. Any that it changes by over 5%, or doesn't give, is null, as is an axis's coefficient wherever its conductivity is. So is any mass or power factor that rests on one, or itself changes by over 10%, or whose best doping isn't settled.", "The undoped values hang on the gap, and the coefficient above all on the assumption that electrons and holes have the same relaxation time. At 900 K they hold only for a perfect crystal, since a real one's defects can outnumber so few carriers. At 300 and 600 K so few carriers cross the gap that they aren't given."]}, "run_times": {"this_property": ["r²SCAN single point, 2 runs (10 atoms): 10 s (25 k-points) and 18 s (128 k-points) on 4 vCPUs (AMD EPYC).", "r²SCAN single point with band energies, 2 runs (10 atoms, 25 k-points): 14 s (bands at 29 k-points) and 26 s (bands at 49 k-points) on 4 vCPUs (AMD EPYC).", "r²SCAN+SOC single point with band energies, 5 runs (10 atoms, 25 k-points): from 11 s (bands at 17 k-points) to 46 s (bands at 77 k-points) on 16 vCPUs, summing to 2.1 min.", "r²SCAN+SOC single point with band energies (10 atoms, 25 k-points, bands at 4 k-points): 16 s on 4 vCPUs (AMD EPYC).", "Gaussian-process model of a hybrid's correction to the bands, 3 runs: 1 to 2 s each on 4 vCPUs (Intel Xeon), summing to 4 s.", "HSE06+SOC single point with band energies, 4 runs (10 atoms, 25 k-points, light settings): from 64 s (bands at 6 k-points) to 78 s (bands at 9 k-points) on 32 vCPUs, summing to 4.7 min.", "r²SCAN+SOC single point with band energies, 3 runs (10 atoms, 25 k-points): from 46 s (bands at 106 k-points) to 97 s (bands at 105 k-points) on 16 vCPUs (Intel Xeon), summing to 3.3 min.", "BoltzTraP2, band interpolation and Boltzmann transport, 3 runs (10 atoms, 13 bands): from 18 s (273 irreducible k-points) to 23 s (464 irreducible k-points) on 4 vCPUs (AMD EPYC), summing to 63 s.", "Together these used 4.1 vCPU-hours."]}}